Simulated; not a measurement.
{"formula": "Sr4Mg3Zn", "space_group": "P4/mmm", "property": "orbital make-up of the electronic states", "method": {"name": "r²SCAN, with Löwdin's projections of the states", "program": "our DFT code", "known_error": "In our tests on 61 crystals, our DFT code and VASP agreed within 0.05 eV on a centre and 1 point on a share nine times in ten, but another choice of orbitals often changes a share by 10 to 60% of itself, and typically moves a centre by 0.1 eV, or by 0.3 for an early metal's d and 0.7 for a metal's p."}, "notes": ["Our DFT code projects the states on free atoms' orbitals, made orthogonal by Löwdin's method, and our own script averages over energy, so counts and shares are approximate.", "A shell's centre is the mean energy of the middle 80% of its filled states, over all its element's atoms, and its marks are the means around their 10% and 90% points. Its count includes its share of the bonds, so a formally empty shell has one too.", "In our tests against measurement (in arXiv:1505.05245 and arXiv:2007.11150), r²SCAN put the d states of Zn and Cd 1.6 to 3.2 eV too high.", "Energies are from the Fermi level, and states are counted down to −17 eV. A shell may have gaps between its marks, so its centre is a mean and needn't be a level. Weight in a distant band can pull a mark far out, and the centre too.", "Densities of states are of both spins, and are converged to about 5%, except beside narrow peaks and in dips. Those at the Fermi level are averaged over about 0.1 eV, so beside a steep edge they take in its tail.", "The empty d shell of Sr is projected on for the shares, and not for the counts.", "The d shell of Sr is wide enough to take in part of the neighbours' states, so its weight at the Fermi level can be too high."], "caution": "Some of these results are doubtful; see the notes after them.", "values": {"filled_shells": {"Zn 3d": {"electrons_per_atom": 10.0, "centre_eV": -7.12, "lower_mark_eV": -7.2, "upper_mark_eV": -7.1}}, "states_at_the_fermi_level_per_eV_per_atom": 0.81, "mean_states_per_eV_per_atom_in_ranges_from_the_fermi_level": {"−1.5 to 0 eV": 0.62, "−0.3 to 0 eV": 0.81, "0 to 0.3 eV": 0.78, "0 to 1.5 eV": 0.65}, "shares_at_the_fermi_level_percent": {"Sr 4d": 60, "the rest": 40}, "states_at_the_fermi_level_per_eV_per_atom_of_its_element": {"Sr 4d": 0.97, "Zn 3d": 0.005}}, "structure": {"cell": {"a": 4.052, "c": 17.006}, "sites": [["Sr", "2g", 0, 0, 0.1293], ["Sr", "2g", 0, 0, 0.3902], ["Mg", "1c", 0.5, 0.5, 0], ["Mg", "2h", 0.5, 0.5, 0.258], ["Zn", "1d", 0.5, 0.5, 0.5]], "relaxed_in": "r²SCAN", "starting_structure": "a calculated one from the Alexandria database"}, "ground_state": {"method": "r²SCAN", "program": "our DFT code", "energy_above_hull_meV_per_atom": 42, "magnetic_order": "none"}, "notes_on_the_results": {"notes": ["Within 1.5 eV of the Fermi level the density of states, per eV and atom and averaged over about 0.1 eV, is highest (1.07) at −0.40 eV. Within 1.5 eV of the Fermi level it is lowest (0.30) at the lower end of that range.", "The rest of the states lies in shells that aren't named, such as most elements' outer s, or in no orbital, as between the atoms. At the Fermi level it is so large that the named shells are a poor description. Most metals' empty p shells aren't projected on, so their neighbours' counts and shares take in part of that weight."]}, "run_times": {"this_property": ["Our DFT code, r²SCAN single point with density of states, 2 runs (8 atoms, 243 k-points, 1,024-point k-mesh for the density of states): 14 to 16 s each on 16 vCPUs (AMD EPYC).", "Of these, the runs added for the analysis of the shells (methods run: r²SCAN) used 3.7 vCPU-minutes.", "Of these, the runs added for the analysis of the Fermi level (methods run: r²SCAN) used 4.3 vCPU-minutes.", "A calculation may also rest on runs that weren't added for it."]}}